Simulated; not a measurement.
{"formula": "MgNiB4", "space_group": "Cmmm", "property": "orbital make-up of the electronic states", "method": {"name": "r²SCAN, with Löwdin's projections of the states", "program": "our DFT code", "known_error": "In our tests on 61 crystals, our DFT code and VASP agreed within 0.05 eV on a centre and 1 point on a share nine times in ten, but another choice of orbitals often changes a share by 10 to 60% of itself, and typically moves a centre by 0.1 eV, or by 0.3 for an early metal's d and 0.7 for a metal's p."}, "notes": ["Our DFT code projects the states on free atoms' orbitals, made orthogonal by Löwdin's method, and our own script averages over energy, so counts and shares are approximate.", "A shell's centre is the mean energy of the middle 80% of its filled states, over all its element's atoms, and its marks are the means around their 10% and 90% points. Its count includes its share of the bonds, so a formally empty shell has one too.", "Energies are from the Fermi level, and states are counted down to −12 eV, or −17 for B 2p. A shell may have gaps between its marks, so its centre is a mean and needn't be a level. Weight in a distant band can pull a mark far out, and the centre too.", "Densities of states are of both spins, and are converged to about 5%, except beside narrow peaks and in dips. Those at the Fermi level are averaged over about 0.1 eV, so beside a steep edge they take in its tail.", "The rest of the states lies in shells that aren't named, such as most elements' outer s, or in no orbital, as between the atoms. Most metals' empty p shells aren't projected on, so their neighbours' counts and shares take in part of that weight."], "structure": {"cell": {"a": 7.144, "b": 9.081, "c": 3.189}, "sites": [["Mg", "4i", 0, 0.1968, 0], ["Ni", "4g", 0.3208, 0, 0], ["B", "4h", 0.1237, 0, 0.5], ["B", "4j", 0, 0.4054, 0.5], ["B", "8q", 0.2237, 0.3429, 0.5]], "relaxed_in": "r²SCAN", "starting_structure": "a calculated one from the Alexandria database"}, "values": {"filled_shells": {"Ni 3d": {"electrons_per_atom": 8.6, "centre_eV": -3.15, "lower_mark_eV": -5.5, "upper_mark_eV": -1.3}, "B 2p": {"electrons_per_atom": 2.8, "centre_eV": -4.85, "lower_mark_eV": -10.1, "upper_mark_eV": -1.3}}, "states_at_the_fermi_level_per_eV_per_atom": 0.3, "mean_states_per_eV_per_atom_in_ranges_from_the_fermi_level": {"−1.5 to 0 eV": 0.25, "−0.3 to 0 eV": 0.39, "0 to 0.3 eV": 0.23, "0 to 1.5 eV": 0.22}, "shares_at_the_fermi_level_percent": {"B 2p": 53, "Ni 3d": 39, "the rest": 8}, "states_at_the_fermi_level_per_eV_per_atom_of_its_element": {"Ni 3d": 0.69, "B 2p": 0.24}}, "ground_state": {"method": "r²SCAN", "program": "our DFT code", "energy_above_hull_meV_per_atom": 69, "magnetic_order": "none"}, "notes_on_the_results": {"notes": ["Within 1.5 eV of the Fermi level the density of states, per eV and atom and averaged over about 0.1 eV, is highest (0.38) at −0.15 eV. It stays above half of that from −0.47 to +1.13 eV. Within 1.5 eV of the Fermi level it is lowest (0.10) at −0.65 eV."]}, "run_times": {"this_property": ["Our DFT code, r²SCAN single point with density of states (12 atoms, 539 k-points, 3,024-point k-mesh for the density of states): 17 s on 16 vCPUs (Intel Xeon)."]}}